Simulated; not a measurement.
{"formula": "C6H7N5O4S", "space_group": "P-1", "property": "effective masses", "method": {"name": "r²SCAN+rVV10 without spin–orbit coupling or phonons, as the bare bands' conductivity masses, averaged over each edge's carriers at 300 K", "program": "The DFT code and BoltzTraP2 26.3.1"}, "notes": ["A carrier's mass is the harmonic mean over directions.", "The distance to the next band is the least at one k-point, among the states within 0.1 eV of the edge.", "A density-of-states mass gives the effective density of states at 300 K, and can lie under the conductivity mass where a band isn't parabolic.", "Values are capped at 50 mₑ. A heavier mass is only rough, and the interpolation's noise can make it far too light.", "Coordinates of k are in the reciprocal axes of the conventional cell.", "The remaining notes are on the crystal's structure and ground state.", "In a crystal of molecules, the gap in r²SCAN+rVV10 was typically 35 to 45% narrower than by G₀W₀ in our tests."], "values": {"electron_mass_mₑ": 9.5, "electron_masses_by_direction_mₑ": {"at 5° from b": 4.4, "at 5° from the normal to the bc plane": 14, "at 11° from the normal to the ab plane": 47}, "electron_density_of_states_mass_mₑ": 11, "effective_density_of_conduction_states_at_300_K_per_cm3": 8.5e+20, "conduction_bottom_at": "near k = (0.34, −0.39, 0.3)", "distance_to_the_next_conduction_band_eV": 0.17, "hole_mass_mₑ": "over 50", "hole_masses_by_direction_mₑ": {"at 11° from [110]": 25, "at 23° from [10−1]": "over 50", "at 7° from [1−11]": "over 50"}, "hole_density_of_states_mass_mₑ": 21, "effective_density_of_valence_states_at_300_K_per_cm3": 2.4e+21, "valence_top_at": "zone-boundary point k = (0.5, 0.5, 0.5)", "distance_to_the_next_valence_band_eV": 0.01}, "structure": {"cell": {"a": 6.393, "b": 7.524, "c": 10.047, "alpha": 77.11, "beta": 75.08, "gamma": 77.94}, "sites": [["C", "2i", 0.2113, 0.2478, 0.3222], ["C", "2i", 0.2122, 0.1471, 0.2234], ["C", "2i", 0.2291, 0.2347, 0.0839], ["C", "2i", 0.2377, 0.5175, 0.1513], ["C", "2i", 0.2401, 0.4236, 0.0478], ["C", "2i", 0.2394, 0.1268, 0.9787], ["H", "2i", 0.2007, 0.1885, 0.4313], ["H", "2i", 0.2004, 0.0017, 0.2558], ["H", "2i", 0.2263, 0.5045, 0.3572], ["H", "2i", 0.2466, 0.6635, 0.1324], ["H", "2i", 0.2525, 0.4963, 0.9407], ["H", "2i", 0.2679, 0.0382, 0.691], ["H", "2i", 0.3333, 0.4661, 0.6349], ["O", "2i", 0.203, 0.7029, 0.4274], ["O", "2i", 0.2527, 0.9142, 0.5633], ["O", "2i", 0.2863, 0.5917, 0.6601], ["O", "2i", 0.4337, 0.2953, 0.5404], ["N", "2i", 0.2256, 0.4278, 0.2836], ["N", "2i", 0.2463, 0.9416, 0.0075], ["N", "2i", 0.2463, 0.1945, 0.8435], ["N", "2i", 0.2563, 0.8916, 0.8891], ["N", "2i", 0.2559, 0.0443, 0.7944], ["S", "2i", 0.3295, 0.737, 0.5189]], "relaxed_in": "r²SCAN+rVV10", "starting_structure": "a measured one from the Crystallography Open Database"}, "ground_state": {"method": "r²SCAN+rVV10", "program": "dft", "energy_above_hull_meV_per_atom": 238, "magnetic_order": "none"}, "notes_on_the_results": {"notes": ["The conduction band comes within 0.02 eV of its bottom at the zone-boundary point k = (0.5, 0.5, 0.5) too.", "Holes, whose edge lies at the zone-boundary point k = (0.5, 0.5, 0.5): 24.8 mₑ at 11° from [110], 87 at 23° from [10−1] and 200 at 7° from [1−11], with a harmonic mean of 53. Their density-of-states mass, with all bands and valleys, is 20.6 mₑ. At the edge's own wavevector, the next band lies 0.09 eV lower. Among the states within 0.1 eV of the edge, that vertical distance falls to about 0.01 eV.", "The remaining notes are on the crystal's structure and ground state.", "Its volume ends 6% smaller than in the measured structure from which it began. The calculation leaves out thermal and zero-point expansion."], "on_the_method": {"known_error": "We have no test on crystals of molecules or on bands as narrow as its electrons' and holes', whose masses depend strongly on the functional, and whose real carriers often hop as small polarons."}}, "run_times": {"this_property": ["r²SCAN+rVV10 single point with band energies, 5 runs (46 atoms, 24 k-points): from 8 s (bands at 1 k-point) to 35 s (bands at 320 k-points) on 16 vCPUs (AMD EPYC), summing to 1.8 min.", "BoltzTraP2, band interpolation and Boltzmann transport (46 atoms, 7 bands, 330 irreducible k-points): 3 s on 4 vCPUs (Intel Xeon).", "Together these used 29 vCPU-minutes."]}}